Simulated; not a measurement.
{"conductor": "Al (fcc)", "boundary": "Σ73 (661)[1-10] symmetric tilt boundary", "disorientation_deg": 13.4, "series": ["The resistance of grain boundaries in Al (fcc): symmetric tilt about [1-10]", "The resistance of the Σ73 (661)[1-10] symmetric tilt boundary in cubic conductors"], "method": "Landauer transmission at zero bias between two semi-infinite perfect crystals, from plane-wave PAW DFT in our DFT code, in r²SCAN, PBEsol and LAK (the meta-GGA of Lebeda, Aschebrock and Kümmel), all on one structure. The junction's potential comes from a slab of 238 atoms, with about 15 Å or more of each crystal, k-points that span 38 Å or more, a Gaussian smearing of 0.1 eV and no search for lower electronic states. Each crystal's potential comes from a bulk run of its own. The plane waves fade out smoothly around 300 eV in r²SCAN, 300 eV in PBEsol and 570 eV in LAK. The conductance per area, G, is averaged over the electrons' energies at 300 K, with the atoms at rest, and is summed over 432 inequivalent k-points in r²SCAN, which the program refined. With G₁ and G₂ the perfect crystals' ballistic conductances, the specific resistance is 1/G − (1/G₁ + 1/G₂)/2, a formula that takes the arriving electrons' directions to be randomised. 1 fΩ m² is 10⁻¹⁵ Ω m². In r²SCAN, PBEsol and LAK we left out the program's second self-consistent run, at 300 K and on refined k-points.", "structure_found_by": "The clean boundary is flat, ordered and at 0 K. 1,455 trials on interatomic potentials, ranked by the learned potential PET-MAD, proposed its forms. r²SCAN relaxed the best in a periodic bicrystal, whose boundaries are about 20 Å apart, and this is the lowest that ended soundly, or the simplest that ties with it. It was then set between two perfect crystals at r²SCAN's lattice, which were held at the offset of that bicrystal's grains, and r²SCAN relaxed the 26 Å between them again, in a slab with about 7 Å or more of each.", "tests": "On 15 ordered grain boundaries in 11 conductors, 25 Å of each crystal in the slab changed the resistance by at most 0.5%. Relaxing a region about 10 Å thicker around each of those boundaries changed its resistance by at most 2%. As a second code, SIESTA with TBtrans repeated 200 of our smaller ordered boundaries in PBEsol, on the same structures and by the same formula. Of those, 95 had a guest, and 183 were drawn at random. It gave no result on 2 more. Our DFT code's whole resistance differed from SIESTA's by a median 1.3%, and by at most 20%.", "lab_check": "This method missed its lab check. As a share of what measured polycrystals show for each boundary crossed, which is itself uncertain by up to twofold, the median resistance of clean coincidence boundaries was about 90% in Al, 20% in Cu and 20% in Ni. Against less certain measurements it was about 50% in Au and 80% in Mo. Aluminium's coherent twin resisted 9 times as much as in its one measurement, in each of two programs. Earlier studies by this method missed too, as real boundaries in bulk metals resisted more than the calculated ones.", "results": {"r²SCAN": {"specific_resistance_fOhm_m2": 0.283, "conductance_per_fOhm_m2": 0.9866, "perfect_crystal's_ballistic_conductance_per_fOhm_m2": 1.37, "percent_of_channels_reflected": 27.9, "program's_estimate_of_the_k_sum's_error_in_the_conductance_percent": 0.7}, "PBEsol": {"specific_resistance_fOhm_m2": 0.251, "conductance_per_fOhm_m2": 1.064, "perfect_crystal's_ballistic_conductance_per_fOhm_m2": 1.45, "percent_of_channels_reflected": 26.7, "program's_estimate_of_the_k_sum's_error_in_the_conductance_percent": 0.7}, "LAK": {"specific_resistance_fOhm_m2": 0.289, "conductance_per_fOhm_m2": 0.9672, "perfect_crystal's_ballistic_conductance_per_fOhm_m2": 1.34, "percent_of_channels_reflected": 27.9, "program's_estimate_of_the_k_sum's_error_in_the_conductance_percent": 0.6}}, "range_across_methods_as_percent_of_their_mean": 13.6, "resistivity_that_one_such_boundary_across_a_line_every_10_nm_would_add_uOhm_cm": {"r²SCAN": 2.83, "PBEsol": 2.51, "LAK": 2.89}, "copper_calculated_likewise": {"boundary": "Σ73 (661)[1-10] symmetric tilt boundary", "specific_resistance_fOhm_m2": {"r²SCAN": 0.161, "PBEsol": 0.161, "LAK": 0.165}, "this_boundary's_over_that": {"r²SCAN": 1.8, "PBEsol": 1.6, "LAK": 1.8}}, "the_boundary": {"about": "In r²SCAN, for the clean boundary in the periodic bicrystal. A bond joins atoms within 3.41 Å. An atom is disturbed if its neighbours lie, as a root mean square, over a tenth of the shortest bond from their places in either grain.", "lattice_constants_A": [3.995, 3.995, 3.995], "energy_J_m2": 0.481, "excess_volume_A3_per_A2": 0.34, "repeat's_area_A2": 68.2, "the_boundary's_plane_is": "a glide plane", "disturbed_atoms_per_nm2": 14.7, "net_bonds_missing_per_nm2": 8.8, "shortest_distances_A": {"bicrystal": {"Al–Al": 2.58}, "bulk": {"Al–Al": 2.82}}}, "its_electrons": {"method": "r²SCAN", "percent_reflected_at_0.15_eV_below_the_Fermi_level_at_it_and_0.15_eV_above": [25, 28, 29]}, "structure": {"repeat_in_the_plane_A": [[2.8246, 0.0, 0.0], [0.0, 24.1338, 0.0]], "lower_crystal": {"fills_the_heights_below_A": 6.713, "vectors_A": [[-2.8246, 0.0, 0.0], [0.0, -24.1338, 0.0], [1.4123, 10.0833, 0.2338]], "atoms_A": [["Al", 1.412, 6.033, 9.869]]}, "atoms_between_A": [["Al", 0.0, 19.758, 6.839], ["Al", 1.412, 5.707, 7.08], ["Al", 0.0, 15.783, 7.316], ["Al", 1.412, 1.74, 7.538], ["Al", 0.0, 11.82, 7.781], ["Al", 1.412, 21.902, 8.009], ["Al", 0.0, 7.857, 8.239], ["Al", 1.412, 17.928, 8.476], ["Al", 0.0, 3.891, 8.708], ["Al", 1.412, 13.964, 8.954], ["Al", 0.0, 24.056, 9.164], ["Al", 1.412, 10.006, 9.407], ["Al", 0.0, 20.068, 9.636], ["Al", 1.412, 6.035, 9.879], ["Al", 0.0, 16.108, 10.126], ["Al", 1.412, 2.08, 10.329], ["Al", 0.0, 12.161, 10.585], ["Al", 1.412, 22.229, 10.785], ["Al", 0.0, 8.176, 11.034], ["Al", 1.412, 18.242, 11.293], ["Al", 0.0, 4.223, 11.511], ["Al", 1.412, 14.314, 11.77], ["Al", 0.0, 0.271, 11.946], ["Al", 1.412, 10.341, 12.199], ["Al", 0.0, 20.39, 12.404], ["Al", 1.412, 6.355, 12.7], ["Al", 0.0, 16.447, 12.974], ["Al", 1.412, 2.425, 13.149], ["Al", 0.0, 12.514, 13.4], ["Al", 1.412, 22.577, 13.55], ["Al", 0.0, 8.496, 13.812], ["Al", 1.412, 18.562, 14.14], ["Al", 0.0, 4.546, 14.361], ["Al", 1.412, 14.662, 14.625], ["Al", 0.0, 0.621, 14.746], ["Al", 1.412, 10.688, 14.98], ["Al", 0.0, 20.721, 15.132], ["Al", 1.412, 6.637, 15.559], ["Al", 0.0, 16.764, 15.859], ["Al", 1.412, 2.744, 15.998], ["Al", 0.0, 12.899, 16.237], ["Al", 1.412, 22.942, 16.29], ["Al", 0.0, 8.794, 16.523], ["Al", 1.412, 18.833, 17.056], ["Al", 0.0, 4.806, 17.26], ["Al", 0.0, 0.968, 17.586], ["Al", 1.412, 15.072, 17.589], ["Al", 1.412, 11.007, 17.707], ["Al", 0.0, 21.07, 17.761], ["Al", 1.412, 6.847, 18.488], ["Al", 1.412, 3.065, 18.99], ["Al", 1.412, 23.183, 19.024], ["Al", 0.0, 17.229, 19.036], ["Al", 0.0, 13.115, 19.051], ["Al", 0.0, 9.092, 19.136], ["Al", 0.0, 21.158, 20.339], ["Al", 0.0, 1.048, 20.424], ["Al", 0.0, 5.162, 20.439], ["Al", 1.412, 11.116, 20.45], ["Al", 1.412, 15.132, 20.485], ["Al", 1.412, 18.914, 20.987], ["Al", 0.0, 9.003, 21.714], ["Al", 1.412, 23.074, 21.768], ["Al", 1.412, 3.005, 21.886], ["Al", 0.0, 13.035, 21.889], ["Al", 0.0, 16.873, 22.215], ["Al", 1.412, 6.767, 22.419], ["Al", 0.0, 20.861, 22.952], ["Al", 1.412, 10.876, 23.185], ["Al", 0.0, 0.832, 23.238], ["Al", 1.412, 14.811, 23.477], ["Al", 0.0, 4.697, 23.616], ["Al", 1.412, 18.704, 23.915], ["Al", 0.0, 8.654, 24.342], ["Al", 1.412, 22.755, 24.495], ["Al", 0.0, 12.688, 24.729], ["Al", 1.412, 2.595, 24.85], ["Al", 0.0, 16.613, 25.114], ["Al", 1.412, 6.495, 25.335], ["Al", 0.0, 20.563, 25.663], ["Al", 1.412, 10.51, 25.925], ["Al", 0.0, 0.447, 26.074], ["Al", 1.412, 14.492, 26.326], ["Al", 0.0, 4.38, 26.501], ["Al", 1.412, 18.422, 26.775], ["Al", 0.0, 8.324, 27.071], ["Al", 1.412, 22.408, 27.276], ["Al", 0.0, 12.337, 27.528], ["Al", 1.412, 2.247, 27.705], ["Al", 0.0, 16.29, 27.963], ["Al", 1.412, 6.175, 28.182], ["Al", 0.0, 20.243, 28.441], ["Al", 1.412, 10.162, 28.69], ["Al", 0.0, 0.094, 28.89], ["Al", 1.412, 14.147, 29.146], ["Al", 0.0, 4.041, 29.349], ["Al", 1.412, 18.102, 29.596], ["Al", 0.0, 8.001, 29.839], ["Al", 1.412, 22.073, 30.068], ["Al", 0.0, 11.989, 30.311], ["Al", 1.412, 1.897, 30.521], ["Al", 0.0, 15.957, 30.767], ["Al", 1.412, 5.861, 30.999], ["Al", 0.0, 19.924, 31.236], ["Al", 1.412, 9.835, 31.466], ["Al", 0.0, 23.887, 31.694], ["Al", 1.412, 13.807, 31.937], ["Al", 0.0, 3.716, 32.159], ["Al", 1.412, 17.774, 32.395], ["Al", 0.0, 7.691, 32.636]], "upper_crystal": {"fills_the_heights_above_A": 32.762, "vectors_A": [[2.8246, 0.0, 0.0], [0.0, 24.1338, 0.0], [-1.4123, -10.0833, 0.2338]], "atoms_A": [["Al", 1.412, 18.1, 29.606]]}}, "run_times": ["r²SCAN relaxation between two leads, in our DFT code (170 atoms): 16 s on one H100.", "r²SCAN transmission in our DFT code (238 atoms): 82 s on one H100.", "PBEsol transmission in our DFT code (238 atoms): 84 s on one H100.", "LAK transmission in our DFT code (238 atoms): 168 s on one H100."]}